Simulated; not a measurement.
{"formula": "Fe4Ti2O9", "space_group": "P1", "property": "orbital make-up of the electronic states", "method": {"name": "r²SCAN+U (U = 2.5 eV on Fe and 1.4 eV on Ti), with Löwdin's projections of the states", "program": "our DFT code", "known_error": "In our tests on eleven compounds of Cr to Ni, VASP's U, which acts on other orbitals than our DFT code's, gave the d states 1 to 9 points more of the valence edge, in one made the lowest empty state another band's, and moved the d states' centre up by up to 0.4 eV and the anion's p down by up to 0.6 in the five where those were compared, while another choice of orbitals often changes a share by 10 to 60% of itself."}, "notes": ["Our DFT code projects the states on free atoms' orbitals, made orthogonal by Löwdin's method, and our own script averages over energy, so counts and shares are approximate.", "A shell's centre is the mean energy of the middle 80% of its filled states, over all its element's atoms, and its marks are the means around their 10% and 90% points. Its count includes its share of the bonds, so a formally empty shell has one too.", "What a shell has below the lowest energy that is counted, as in the 2s bands of N, O and F, is left out, so its count can be short.", "Energies are from the valence-band top, and states are counted down to −12 eV. A shell may have gaps between its marks, so its centre is a mean and needn't be a level. Weight in a distant band can pull a mark far out, and the centre too.", "The U lowers the filled states of the shell that it acts on and raises the empty ones, so these figures depend on its size.", "The shares of the highest filled and the lowest empty state are means over any states that are degenerate with them. Those within 0.3 eV can differ, since a flatter band nearby can outweigh that state.", "The rest of the states lies in shells that aren't named, such as most elements' outer s, or in no orbital, as between the atoms. Most metals' empty p shells aren't projected on, so their neighbours' counts and shares take in part of that weight.", "The remaining notes are on the crystal's structure and ground state.", "In our tests on oxides, the gap in r²SCAN with a U missed measured ones by 0.5 eV on average, and was about as often too wide as too narrow.", "r²SCAN+U can choose the wrong magnetic order, or give one to a crystal that really has none."], "caution": "The crystal's structure or ground state is in some doubt; see the notes after the results.", "structure": {"cell": {"a": 5.512, "b": 7.434, "c": 8.841, "alpha": 112.78, "beta": 105.92, "gamma": 95.39}, "sites": [["Fe", "1a", 0, 0, 0], ["Fe", "1a", -0.0059, 0.4898, -0.0042], ["Fe", "1a", 0.2356, 0.3781, 0.3366], ["Fe", "1a", 0.3099, 0.3333, 0.6602], ["Fe", "1a", 0.3254, 0.8326, 0.6694], ["Fe", "1a", 0.6575, 0.171, 0.3388], ["Fe", "1a", 0.6618, 0.6636, 0.3334], ["Fe", "1a", 0.8951, 0.0407, 0.6641], ["Ti", "1a", 0.2423, 0.8722, 0.3343], ["Ti", "1a", 0.5787, 0.7113, 0.0077], ["Ti", "1a", 0.5831, 0.2167, 0.0027], ["Ti", "1a", 0.8947, 0.5385, 0.6635], ["O", "1a", 0.0059, 0.3316, 0.7619], ["O", "1a", 0.0168, 0.3586, 0.4834], ["O", "1a", 0.2097, 0.0357, 0.5546], ["O", "1a", 0.2314, 0.046, 0.8742], ["O", "1a", 0.2309, 0.0564, 0.2342], ["O", "1a", 0.3268, 0.6469, 0.783], ["O", "1a", 0.3357, 0.6787, 0.4387], ["O", "1a", 0.362, 0.6856, 0.1286], ["O", "1a", 0.5522, 0.3624, 0.2161], ["O", "1a", 0.5587, 0.3929, 0.5541], ["O", "1a", 0.5584, 0.3981, 0.9009], ["O", "1a", 0.6437, 0.9737, 0.439], ["O", "1a", 0.6684, 0.9846, 0.0867], ["O", "1a", 0.674, 0.0048, 0.7929], ["O", "1a", 0.878, 0.7069, 0.888], ["O", "1a", 0.9037, 0.712, 0.197], ["O", "1a", 0.9223, 0.7397, 0.5837], ["O", "1a", 0.965, 0.2839, 0.0941]], "relaxed_in": "r²SCAN+U (U = 2.5 eV on Fe and 1.4 eV on Ti)", "starting_structure": "a calculated one from the Materials Project"}, "values": {"filled_shells": {"Fe 3d": {"electrons_per_atom": 5.9, "centre_eV": -5.34, "lower_mark_eV": -8.2, "upper_mark_eV": -1.3}, "Ti 3d": {"electrons_per_atom": 1.9, "centre_eV": -5.06, "lower_mark_eV": -6.9, "upper_mark_eV": -2.5}, "O 2p": {"electrons_per_atom": 5.1, "centre_eV": -4.47, "lower_mark_eV": -6.9, "upper_mark_eV": -2.3}}, "shares_within_0.3_eV_of_the_valence_band_top_percent": {"Fe 3d": 84, "O 2p": 11, "Ti 3d": 4, "the rest": 2}, "shares_within_0.3_eV_of_the_conduction_band_bottom_percent": {"Fe 3d": 81, "Ti 3d": 11, "O 2p": 6, "the rest": 2}, "shares_of_the_highest_filled_state_percent": {"Fe 3d": 85, "O 2p": 11, "Ti 3d": 2, "the rest": 1}, "shares_of_the_lowest_empty_state_percent": {"Fe 3d": 81, "Ti 3d": 12, "O 2p": 5, "the rest": 2}, "other_spins_edge_below_the_valence_band_top_eV": 0.05, "other_spins_edge_above_the_conduction_band_bottom_eV": 0.29, "top_and_bottom_have_opposite_spins": false}, "ground_state": {"method": "r²SCAN+U", "program": "our DFT code", "energy_above_hull_meV_per_atom": 35, "magnetic_order": "ferrimagnetic"}, "notes_on_the_results": {"notes": ["The remaining notes are on the crystal's structure and ground state.", "The electrons with a U may settle in several states, and this is the lowest that a search found in this cell."]}, "run_times": {"this_property": ["Our DFT code, r²SCAN+U single point with density of states (30 atoms, 120 k-points, 792-point k-mesh for the density of states, spin-polarised): 17 min on 16 vCPUs (Intel Xeon)."]}}